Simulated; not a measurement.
{"formula": "TlGaCl4", "space_group": "P2_1/m", "property": "electric field gradients and quadrupole couplings", "method": {"name": "r²SCAN+rVV10", "program": "dft", "known_error": "In our tests on 74 crystals, 83 quadrupole couplings of various elements lay typically 10% from the measured ones, and within 25% four times in five, though small ones can be far off."}, "notes": ["The gradients are for atoms at rest. Vzz is the tensor's principal value of largest size. A coupling is the size of eQVzz/h, for the isotope's tabulated quadrupole moment Q (Stone, IAEA, INDC(NDS)-0833, 2021). A site's number counts its element's sites in the structure's order.", "Spin–orbit coupling is left out, which can move the gradients at and beside Tl. In our tests it moved some heavy elements' by next to nothing, and Bi's in Bi₂Se₃ by over half.", "We haven't compared a gradient at Tl with measurement, so the known error doesn't cover it.", "The remaining notes are on the crystal's structure and ground state.", "Without spin–orbit coupling, the gap in r²SCAN+rVV10 of a halide of Tl or Pb is typically about 10% too narrow.", "With spin–orbit coupling a gap in r²SCAN+rVV10 is usually too narrow, so it needn't be nearer the real one than the gap without."], "caution": "The crystal's structure or ground state is in some doubt; see the notes after the results.", "structure": {"cell": {"a": 6.271, "b": 9.35, "c": 6.314, "beta": 98.69}, "sites": [["Tl", "2e", 0.0822, 0.25, 0.2139], ["Ga", "2e", 0.5795, 0.25, 0.7169], ["Cl", "2e", 0.2338, 0.25, 0.7364], ["Cl", "2e", 0.6124, 0.25, 0.3776], ["Cl", "4f", 0.2629, 0.5636, 0.1203]], "relaxed_in": "r²SCAN+rVV10", "starting_structure": "a calculated one from the Open Quantum Materials Database"}, "values": {"sites": {"Tl": {"Vzz_1e21_V_per_m2": -3.45, "asymmetry": 0.56}, "Ga": {"Vzz_1e21_V_per_m2": -0.92, "asymmetry": 0.02, "isotope": "69Ga", "quadrupole_coupling_size_MHz": 3.8, "highest_NQR_line_MHz": 1.9}, "Cl1": {"Vzz_1e21_V_per_m2": 16.3, "asymmetry": 0.28, "Vzz_axis": "along a (towards a neighbouring Ga)", "isotope": "35Cl", "quadrupole_coupling_size_MHz": 32.2, "highest_NQR_line_MHz": 16.3}, "Cl2": {"Vzz_1e21_V_per_m2": 16.5, "asymmetry": 0.27, "Vzz_axis": "towards a neighbouring Ga", "isotope": "35Cl", "quadrupole_coupling_size_MHz": 32.7, "highest_NQR_line_MHz": 16.5}, "Cl3": {"Vzz_1e21_V_per_m2": 17.1, "asymmetry": 0.19, "Vzz_axis": "towards a neighbouring Ga", "isotope": "35Cl", "quadrupole_coupling_size_MHz": 33.8, "highest_NQR_line_MHz": 17.0}}}, "ground_state": {"method": "r²SCAN+rVV10", "program": "dft", "energy_above_hull_meV_per_atom": 16, "magnetic_order": "none"}, "notes_on_the_results": {"notes": ["By Löwdin's projections, Cl1's p orbital along the axis of Vzz holds 1.62 electrons, and the two across it 1.89 each on average; Cl2's p orbital along the axis of Vzz holds 1.61 electrons, and the two across it 1.89 each on average; Cl3's p orbital along the axis of Vzz holds 1.61 electrons, and the two across it 1.89 each on average. These counts move charge from anions to cations, so they compare only between sites with like neighbours, and to about 0.03 electron. In our tests such counts followed large changes of a gradient, but not always those of about 10%.", "The remaining notes are on the crystal's structure and ground state.", "The crystal lies 16 meV per atom above another structure of this formula, one from the Materials Project in space group Pnma."]}, "run_times": {"this_property": ["r²SCAN+rVV10 single point with electric field gradients (12 atoms, 100 k-points): 17 s on 16 vCPUs (Intel Xeon).", "r²SCAN+rVV10 single point (12 atoms, 100 k-points): 14 s on 16 vCPUs (Intel Xeon).", "Together these used 8.3 vCPU-minutes."]}}